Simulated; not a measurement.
{"material": "amorphous Zn₅₅Si₁₉In₁₇W₉ oxide", "family": "amorphous oxide semiconductors", "design": {"base": "Zn", "second": "In", "second_percent": 17, "third": "W", "third_percent": 9, "fourth": "Si", "fourth_percent": 19}, "nominal_atomic_percent": {"In": 6.92, "O": 59.27, "Si": 7.74, "W": 3.67, "Zn": 22.4}, "method": "One cell of this glass, which learned potentials quenched from the melt and DFT then relaxed. One cell's values scatter about the glass's. Springs kept the hot anions from pairing. So fast a quench leaves more disorder than a real glass has, and the composition may really crystallise or unmix. VASP then calculated the cells in r²SCAN+rVV10 at one k-point, without spin. A cell counts as relaxed if no force is over 0.15 eV/Å. A learned potential proposes how the ions follow a strain or a field, and directions in which it slides are pinned. That can leave one cell's modulus a fifth too high. The moduli are Voigt's averages, an upper bound. Neighbours are counted within 1.32 times the cation's usual distance to its three nearest anions, and their means are over the cations. The mean bond length averages each kind of bond's median. The formation energy is from the elements' crystals and molecules, whose runs had their own cutoff and k-meshes, with no correction. The electrons' responses are plain r²SCAN's. ε∞ is from our DFT code, by perturbation theory on a 3×3×3 mesh, with the cells as VASP had relaxed them. The ions' part of κ is VASP's, with Born charges from a finite field at one k-point. The spectrum is VASP's, of independent electrons on a 3×3×3 mesh, with the empty bands raised by HSE06's shift. Tauc's line is fitted where α is 30,000 to 200,000 per cm, and no gap is given where it ends well below the cells' lowest transitions. The index is at 633 nm, from our DFT code's ε∞, with that spectrum's dispersion.", "check_against_measurements": {"summary": "Against measurements on dense films and bulk glasses of oxides and oxynitrides, this method's mean error, and its root-mean-square error in a change, were: density 1% low and 5% (45 cases); Young's modulus 18% low and 21% (29 cases); index 1% high and 3% (34 cases); dielectric constant κ 3% low and 37% (76 cases); Tauc gap 13% low and 23% (31 cases, and 1 with no value). Over amorphous materials of all sorts, they were 1% high and 2% for 50 bond lengths, and 1% high and 13% for 53 coordination numbers. No formation energy or thermal conductivity was compared. Those cases had ε∞ from VASP's finite field at one k-point, so the index and κ with our DFT code's ε∞ haven't been compared with measurements.", "properties": {"density": {"bar": "met", "least_change_taken_as_resolved": "12%"}, "Young's modulus": {"bar": "missed, with an error in a change of 21% (23% among films), against a bar of 11% and 64% for predicting no change", "least_change_taken_as_resolved": "26%"}, "refractive index": {"bar": "missed, with an error in a change of 4.1% among films, against a bar of 3.5% and 19% for predicting no change", "least_change_taken_as_resolved": "7%"}, "dielectric constant κ": {"bar": "missed, with an error in a change of 37% (45% among films), against a bar of 15% and 90% for predicting no change", "least_change_taken_as_resolved": "57%"}, "mean bond length": {"bar": "missed, with an error in a change of 2.7% among films, against a bar of 2% and 22% for predicting no change", "least_change_taken_as_resolved": "4%"}, "mean coordination number": {"bar": "missed, with an error in a change of 13% (15% among films), against a bar of 10% and 69% for predicting no change", "least_change_taken_as_resolved": "17%"}}}, "atoms_in_the_cell": {"In": 6, "O": 57, "Si": 7, "W": 4, "Zn": 22}, "density_g_per_cm3": 5.574, "youngs_modulus_gpa": 82.563, "mean_coordination": 4.692, "mean_bond_length_angstrom": 1.97, "formation_energy_ev_per_atom": -2.021, "static_dielectric_constant": 12.78, "refractive_index": 1.972, "tauc_gap_ev": 3.576, "bulk_modulus_gpa": 85.032, "shear_modulus_gpa": 30.849, "electronic_dielectric_constant": 3.748, "hse06_gap_between_levels_at_gamma_ev": 3.599, "failures": [], "structure_from_the_learned_potential": {"cubic_cell_side_angstrom": 10.613, "positions_angstrom": {"In": [[5.897, 3.711, 5.361], [0.13, 9.015, 0.74], [7.842, 2.712, 2.82], [5.493, 0.481, 4.157], [3.35, 7.279, 10.208], [1.298, 2.259, 9.111]], "O": [[7.758, 3.203, 0.642], [6.318, 2.986, 7.259], [1.068, 3.489, 4.699], [9.236, 3.956, 5.869], [1.602, 10.0, 2.163], [3.721, 5.426, 0.497], [1.49, 8.266, 9.781], [10.26, 6.275, 7.328], [7.162, 6.344, 9.057], [10.016, 2.457, 10.102], [5.977, 0.938, 9.27], [0.705, 0.246, 10.301], [5.1, 6.717, 3.322], [9.337, 10.34, 1.822], [8.264, 3.899, 8.703], [1.385, 9.416, 7.018], [0.912, 4.697, 2.067], [4.323, 9.69, 2.918], [4.408, 3.899, 9.001], [3.03, 1.117, 8.421], [4.738, 0.238, 6.16], [2.938, 6.267, 8.446], [5.053, 5.55, 6.959], [0.565, 1.398, 7.334], [6.678, 9.207, 6.682], [9.594, 9.165, 7.945], [6.886, 5.589, 5.03], [7.127, 8.903, 1.479], [3.858, 3.49, 5.978], [7.118, 9.158, 9.509], [6.965, 2.037, 4.623], [10.298, 7.516, 2.315], [5.34, 7.765, 0.137], [0.097, 5.822, 4.367], [6.016, 3.891, 2.966], [3.593, 9.966, 0.382], [6.959, 0.96, 1.854], [8.792, 4.699, 2.995], [8.654, 0.881, 7.314], [4.383, 9.172, 8.256], [7.274, 9.958, 3.769], [4.723, 3.032, 0.877], [9.136, 7.791, 10.464], [9.031, 7.605, 4.73], [3.398, 4.229, 3.038], [2.941, 7.793, 1.688], [9.634, 5.047, 10.482], [2.276, 3.235, 10.568], [1.078, 8.296, 4.42], [7.36, 6.364, 1.269], [1.802, 3.918, 7.649], [2.181, 0.811, 4.878], [2.518, 6.026, 5.845], [4.297, 8.276, 5.79], [9.896, 10.287, 5.201], [10.003, 2.402, 2.674], [4.277, 1.914, 3.307]], "Si": [[3.691, 3.937, 10.484], [10.456, 7.376, 3.935], [4.572, 3.284, 2.514], [3.103, 9.44, 1.86], [8.91, 3.62, 10.187], [7.766, 10.18, 2.207], [5.038, 9.342, 6.792]], "W": [[7.287, 7.579, 10.423], [3.24, 5.047, 7.138], [10.249, 10.507, 6.948], [10.607, 4.092, 3.372]], "Zn": [[10.414, 1.31, 1.057], [0.51, 7.79, 8.171], [2.784, 2.611, 4.559], [8.748, 5.821, 5.583], [6.251, 4.65, 8.379], [9.359, 6.076, 1.432], [8.26, 2.749, 6.984], [6.376, 1.916, 0.199], [4.797, 1.987, 8.065], [7.323, 10.488, 8.184], [9.121, 5.809, 8.733], [0.349, 4.479, 6.495], [2.667, 0.531, 6.638], [1.051, 10.244, 4.008], [5.462, 8.204, 2.212], [6.805, 5.723, 3.003], [5.212, 9.825, 9.914], [5.324, 6.738, 5.289], [2.341, 10.144, 9.45], [8.071, 9.139, 5.31], [3.445, 6.031, 2.435], [2.357, 8.059, 5.832]]}}, "structure_relaxed_by_dft": {"cubic_cell_side_angstrom": 10.576, "positions_angstrom": {"In": [[5.893, 3.723, 5.342], [0.124, 8.974, 0.7], [7.851, 2.672, 2.847], [5.465, 0.476, 4.164], [3.321, 7.267, 10.171], [1.305, 2.206, 9.105]], "O": [[7.77, 3.214, 0.674], [6.295, 2.998, 7.239], [1.086, 3.487, 4.731], [9.191, 3.903, 5.792], [1.567, 10.031, 2.118], [3.621, 5.411, 0.502], [1.437, 8.174, 9.73], [10.18, 6.204, 7.244], [7.126, 6.3, 9.021], [10.028, 2.445, 10.123], [5.945, 0.973, 9.243], [0.691, 0.202, 10.178], [5.09, 6.686, 3.33], [9.317, 10.299, 1.836], [8.273, 3.841, 8.674], [1.397, 9.424, 7.022], [0.947, 4.663, 2.07], [4.298, 9.677, 2.885], [4.359, 3.912, 8.963], [3.024, 1.123, 8.367], [4.717, 0.258, 6.167], [2.913, 6.277, 8.399], [5.026, 5.552, 6.941], [0.556, 1.421, 7.286], [6.626, 9.159, 6.68], [9.53, 9.06, 7.83], [6.906, 5.6, 5.059], [7.099, 8.866, 1.474], [3.852, 3.474, 5.975], [7.028, 9.125, 9.48], [6.953, 2.008, 4.65], [10.272, 7.5, 2.276], [5.31, 7.681, 0.161], [0.099, 5.822, 4.323], [6.047, 3.892, 3.005], [3.535, 9.888, 0.333], [6.938, 0.961, 1.846], [8.785, 4.674, 2.976], [8.638, 0.855, 7.34], [4.318, 9.129, 8.25], [7.232, 9.915, 3.764], [4.772, 3.096, 0.876], [9.082, 7.791, 10.409], [8.992, 7.605, 4.687], [3.427, 4.233, 3.066], [2.876, 7.78, 1.696], [9.637, 5.045, 10.421], [2.308, 3.114, 0.016], [1.069, 8.307, 4.383], [7.349, 6.327, 1.272], [1.792, 3.901, 7.678], [2.2, 0.82, 4.799], [2.498, 6.004, 5.803], [4.263, 8.269, 5.755], [9.862, 10.287, 5.168], [10.01, 2.376, 2.71], [4.308, 1.91, 3.265]], "Si": [[3.667, 3.919, 10.461], [10.415, 7.378, 3.899], [4.607, 3.303, 2.514], [3.062, 9.429, 1.841], [8.917, 3.603, 10.166], [7.74, 10.143, 2.204], [4.988, 9.314, 6.786]], "W": [[7.238, 7.54, 10.395], [3.218, 5.035, 7.112], [10.231, 10.456, 6.922], [0.016, 4.086, 3.392]], "Zn": [[10.441, 1.273, 1.081], [0.451, 7.697, 8.143], [2.797, 2.627, 4.493], [8.773, 5.83, 5.634], [6.222, 4.64, 8.361], [9.358, 6.035, 1.424], [8.22, 2.698, 6.932], [6.39, 1.951, 0.191], [4.762, 2.007, 8.013], [7.276, 10.461, 8.177], [9.058, 5.765, 8.676], [0.323, 4.29, 6.523], [2.649, 0.618, 6.572], [0.982, 10.277, 3.951], [5.432, 8.175, 2.226], [6.842, 5.729, 3.034], [5.177, 9.839, 9.897], [5.328, 6.738, 5.292], [2.331, 10.027, 9.274], [8.025, 9.107, 5.316], [3.406, 6.034, 2.444], [2.336, 8.038, 5.781]]}}, "run_times": ["r²SCAN response to a field in our DFT code, 4 runs (96 to 102 atoms): 29 to 36 s each on one H100."]}